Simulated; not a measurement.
{"formula": "Y4MgPd", "space_group": "F-43m", "property": "magnetic ground state among collinear orders", "method": {"name": "r²SCAN", "program": "dft", "known_error": "On metals with no moment on V to Ni or in an f shell in our tests, it told rightly whether a magnet has a net moment or is an antiferromagnet in 4 of 7, gave moments to 7 of 18 that have no magnetic order, and made weak magnets' moments several times too large. Its competing phases and elements may have used any of our builds. Put on one zero, their energies agreed within 0.13 meV per atom in nine of ten, but about one magnetic run in fifty ended in another state."}, "notes": ["The moments are spins alone, and a site's is that within a sphere whose radius is about 0.4 of its atom's shortest bond.", "A label such as Y1 counts that element's sites, in the structure's order."], "caution": "Some of these results are doubtful; see the notes after them.", "values": {"magnetic_order": "ferromagnetic", "kind_of_order_is_decided_in_this_method": false, "net_moment_μB_per_formula_unit": 0.61, "magnetisation_T": 0.042, "site_moments_μB": {"Y1": 0.06, "Y2": 0.05, "Y3": 0.04}, "spin_polarisation_at_fermi_level_percent": -20}, "structure": {"cell": {"a": 13.893}, "sites": [["Y", "16e", 0.0996, 0.0996, 0.0996], ["Y", "24f", 0.316, 0, 0], ["Y", "24g", 0.5609, 0.25, 0.25], ["Mg", "16e", 0.3293, 0.3293, 0.3293], ["Pd", "16e", 0.893, 0.893, 0.893]], "relaxed_in": "r²SCAN", "starting_structure": "a calculated one from the Materials Project"}, "ground_state": {"method": "r²SCAN", "program": "dft", "energy_above_hull_meV_per_atom": 0}, "notes_on_the_results": {"notes": ["The polarisation is averaged over about 0.1 eV, and is negative since it favours the minority spin.", "The magnetic order is undecided, since a rougher run with opposed spins, which are slight within the atomic spheres, ended near or below parallel spins and wasn't followed up. The values are for the lowest of the other states. DFT often gives a metal weak moments that the real one lacks, so this one's may not be real.", "No state is clearly lower than this one, of those found from 12 collinear starts. One rougher run, whose opposed spins are slight within the atomic spheres, ended 0.4 meV per Y below parallel spins, and isn't counted among the other states."]}}